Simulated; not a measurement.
{"formula": "Y2Ni7P4", "space_group": "Pmn2_1", "property": "electric field gradients and quadrupole couplings", "method": {"name": "r²SCAN", "program": "our DFT code", "known_error": "In our tests on 74 crystals, 83 quadrupole couplings of various elements lay typically 10% from the measured ones, and within 25% four times in five, though small ones can be far off."}, "notes": ["The gradients are for atoms at rest. Vzz is the tensor's principal value of largest size. A coupling is the size of eQVzz/h, for the isotope's tabulated quadrupole moment Q (Stone, IAEA, INDC(NDS)-0833, 2021). A site's number counts its element's sites in the structure's order."], "caution": "Some of these results are doubtful; see the notes after them.", "values": {"sites": {"Y1": {"Vzz_1e21_V_per_m2": 2.39, "asymmetry": 0.54}, "Y2": {"Vzz_1e21_V_per_m2": 4.07, "asymmetry": 0.99}, "Ni1": {"Vzz_1e21_V_per_m2": 1.03, "asymmetry": 0.0, "Vzz_axis": "at 60° to its shortest bond (to P)", "isotope": "61Ni", "quadrupole_coupling_size_MHz": 4.04, "highest_NQR_line_MHz": 2.02}, "Ni2": {"Vzz_1e21_V_per_m2": -2.28, "asymmetry": 0.39, "Vzz_axis": "along a", "isotope": "61Ni", "quadrupole_coupling_size_MHz": 8.95, "highest_NQR_line_MHz": 4.59}, "Ni3": {"Vzz_1e21_V_per_m2": -1.86, "asymmetry": 0.53, "Vzz_axis": "at 83° to its shortest bond (to P)", "isotope": "61Ni", "quadrupole_coupling_size_MHz": 7.3, "highest_NQR_line_MHz": 3.82}, "Ni4": {"Vzz_1e21_V_per_m2": -3.31, "asymmetry": 0.14, "Vzz_axis": "along c", "isotope": "61Ni", "quadrupole_coupling_size_MHz": 13.0, "highest_NQR_line_MHz": 6.51}, "Ni5": {"Vzz_1e21_V_per_m2": 2.23, "asymmetry": 0.39, "Vzz_axis": "at 13° to its shortest bond (to P)", "isotope": "61Ni", "quadrupole_coupling_size_MHz": 8.75, "highest_NQR_line_MHz": 4.48}, "Ni6": {"Vzz_1e21_V_per_m2": 0.62, "asymmetry": 0.24, "Vzz_axis": "towards a neighbouring P", "isotope": "61Ni", "quadrupole_coupling_size_MHz": 2.42, "highest_NQR_line_MHz": 1.22}, "Ni7": {"Vzz_1e21_V_per_m2": -1.53, "asymmetry": 0.47, "Vzz_axis": "at 89° to its shortest bond (to P)", "isotope": "61Ni", "quadrupole_coupling_size_MHz": 6.01, "highest_NQR_line_MHz": 3.11}, "P1": {"Vzz_1e21_V_per_m2": -1.8, "asymmetry": 0.01}, "P2": {"Vzz_1e21_V_per_m2": -1.49, "asymmetry": 0.35}, "P3": {"Vzz_1e21_V_per_m2": 1.16, "asymmetry": 0.19}, "P4": {"Vzz_1e21_V_per_m2": -1.89, "asymmetry": 0.58}}}, "structure": {"cell": {"a": 3.684, "b": 9.094, "c": 10.207}, "sites": [["Y", "2a", 0, 0.0584, 0], ["Y", "2a", 0, 0.4361, 0.2164], ["Ni", "2a", 0, 0.0581, 0.6958], ["Ni", "2a", 0, 0.0961, 0.3026], ["Ni", "2a", 0, 0.3058, 0.7919], ["Ni", "2a", 0, 0.4184, 0.5247], ["Ni", "2a", 0, 0.6866, 0.4836], ["Ni", "2a", 0, 0.7246, 0.8862], ["Ni", "2a", 0, 0.745, 0.1214], ["P", "2a", 0, 0.1821, 0.5058], ["P", "2a", 0, 0.4792, 0.9335], ["P", "2a", 0, 0.8113, 0.683], ["P", "2a", 0, 0.8447, 0.3105]], "relaxed_in": "r²SCAN", "starting_structure": "a guess, made by putting other elements into another crystal's structure, and relaxing or resizing it with learned potentials"}, "ground_state": {"method": "r²SCAN", "program": "our DFT code", "energy_above_hull_meV_per_atom": 0, "magnetic_order": "none"}, "notes_on_the_results": {"notes": ["At Ni1, a coarser mesh of k-points changes the gradient by 6%.", "By Löwdin's projections, Ni2's d orbitals hold 8.89 electrons, and dxy + dx²−y² − (dxz + dyz)/2 − dz² is −0.08, with z along the axis of Vzz; Ni4's d orbitals hold 8.89 electrons, and dxy + dx²−y² − (dxz + dyz)/2 − dz² is −0.21, with z along the axis of Vzz; Ni5's d orbitals hold 8.89 electrons, and dxy + dx²−y² − (dxz + dyz)/2 − dz² is +0.13, with z along the axis of Vzz. These counts move charge from anions to cations, so they compare only between sites with like neighbours, and to about 0.03 electron. A positive imbalance makes Vzz more positive, but uneven p orbitals, which aren't counted, often outweigh it.", "The gradient at Ni1, Ni2, Ni3, Ni4, Ni5, Ni6 and Ni7 is less sure than the known error says. In our repeats of gradients over 0.3 × 10²¹ V/m² that passed our other checks, our DFT code's and VASP's sizes differed by over a quarter at 17 of 48 sites of Ni and 12 of 44 of Ir, against 4% of all others.", "At Y1, Y2, P1, P2, P3 and P4, a coarser mesh of k-points may change the gradient by up to a quarter, or by 0.04 × 10²¹ V/m² where it is small.", "Where the asymmetry is near 1, Vzz's sign and axis say little."]}, "run_times": {"this_property": ["Our DFT code, r²SCAN single point with electric field gradients, 2 runs (26 atoms): 42 s (144 k-points) and 72 s (320 k-points) on 16 vCPUs (Intel Xeon).", "Our DFT code, r²SCAN single point (26 atoms, 264 k-points): 92 s on 16 vCPUs (Intel Xeon).", "Together these used 55 vCPU-minutes."]}}